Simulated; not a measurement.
{"formula": "ZrFe2Zn20", "space_group": "Fd-3m", "property": "electric field gradients and quadrupole couplings", "method": {"name": "r²SCAN", "program": "dft", "known_error": "In our tests on 74 crystals, none a known magnet or with a U, 83 quadrupole couplings lay typically 10% from the measured ones, but small ones can be far off, and in four salts with nearly degenerate d orbitals Fe's Mössbauer splittings were mostly 1.6 to 3 times too large."}, "notes": ["The gradients are for atoms at rest. Vzz is the tensor's principal value of largest size. A coupling is the size of eQVzz/h, for the isotope's tabulated quadrupole moment Q (Stone, IAEA, INDC(NDS)-0833, 2021). A site's number counts its element's sites in the structure's order.", "The gradients are those of the magnetic state, whose order, uneven filling of the orbitals or slight distortion can give a site a gradient or an asymmetry that the structure's symmetry forbids. Where it makes a site's atoms differ, the largest is given. An NQR line leaves out the hyperfine field of that order, which would split it.", "The remaining notes are on the crystal's structure and ground state.", "r²SCAN can give a metal moments that are too large, or that the real one lacks, and can choose the wrong order."], "caution": "Some of these results are doubtful; see the notes after them.", "values": {"sites": {"Zr": {"Vzz_1e21_V_per_m2": 0.0}, "Fe": {"Vzz_1e21_V_per_m2": -6.66, "asymmetry": 0.0}, "Zn1": {"Vzz_1e21_V_per_m2": -6.21, "asymmetry": 0.0, "Vzz_axis": "along ⟨111⟩ (towards a neighbouring Zr)", "isotope": "67Zn", "quadrupole_coupling_size_MHz": 18.3, "highest_NQR_line_MHz": 5.49}, "Zn2": {"Vzz_1e21_V_per_m2": -9.59, "asymmetry": 0.19, "Vzz_axis": "along ⟨110⟩ (towards a neighbouring Fe)", "isotope": "67Zn", "quadrupole_coupling_size_MHz": 28.3, "highest_NQR_line_MHz": 8.42}, "Zn3": {"Vzz_1e21_V_per_m2": -5.72, "asymmetry": 0.63, "Vzz_axis": "towards a neighbouring Fe", "isotope": "67Zn", "quadrupole_coupling_size_MHz": 16.9, "highest_NQR_line_MHz": 4.75}}}, "structure": {"origin_choice": 2, "cell": {"a": 13.786}, "sites": [["Zr", "8a", 0.125, 0.125, 0.125], ["Fe", "16d", 0.5, 0.5, 0.5], ["Zn", "16c", 0, 0, 0], ["Zn", "48f", 0.4888, 0.125, 0.125], ["Zn", "96g", 0.0596, 0.0596, 0.3245]], "relaxed_in": "r²SCAN", "starting_structure": "a calculated one from the Materials Project"}, "ground_state": {"method": "r²SCAN", "program": "dft", "energy_above_hull_meV_per_atom": 0, "magnetic_order": "ferromagnetic", "kind_of_order_is_decided_in_this_method": false}, "notes_on_the_results": {"notes": ["At Fe, a coarser mesh of k-points may change the gradient by up to a quarter, or by 0.04 × 10²¹ V/m² where it is small.", "The remaining notes are on the crystal's structure and ground state.", "The magnetic order is undecided, since the lowest states are too close to rank with confidence."]}, "run_times": {"this_property": ["r²SCAN single point with electric field gradients, 2 runs (46 atoms, spin-polarised): 87 s (5×5×5 k-mesh) and 2.3 min (6×6×6 k-mesh) on 16 vCPUs (AMD EPYC)."]}}